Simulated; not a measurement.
{"step": "Mo((CH3)3CN)2Cl* + Al(CH3)3Cl* → Mo((CH3)3CN)2(CH3)Cl* + Al(CH3)2Cl*", "face": "Mo(110)", "about": "Part of a network of reactions for the thermal atomic layer deposition of Mo on itself. The slab was cut from the crystal at rev-vdW-DF2's lattice (a = 3.149 Å), and is 6.7 Å thick, with its lowest 50% of atoms held. In rev-vdW-DF2's tests of this slab with Cl, CO and an adatom, a finer k-mesh than the energies' moved an energy of adsorption by up to 0.03 eV (1.5%), a wider cell (where the site was the same) by 0.02 eV (0.8%), and more held layers by 0.02 eV (0.9%), where the percentages are of those energies' mean size. ", "method": "Plane-wave PAW DFT in our DFT code. rev-vdW-DF2 made the structures and vibrations, from starts that learned potentials proposed, and r²SCAN+rVV10, optB88-vdW and RPBE are single points on those structures. optB88-vdW is close kin to rev-vdW-DF2, so their agreement shows little, and RPBE has no dispersion, so it binds large fragments too weakly. A star marks what is adsorbed. Each fragment is alone in its cell on a clean face, where a film that grows is crowded and rough. Energies are electronic, with no zero-point energy unless they say so. The slab is Mo100, with its lowest 50 atoms held, in a cell of 1.75 nm² by 25 Å, with a dipole correction. Its k-mesh is 2×2 shifted for structures and 3×3 for energies, which are extrapolated from a Gaussian smearing of 0.2 eV. Each energy had a search for lower electronic states. rev-vdW-DF2's also tested for a magnet, and the other methods have spin only where it found one. Wavenumbers are with the slab held still, so by the reduced mass the stretch of a bond to one of its atoms is too low, by up to about half where that atom is much the lighter. Reactants and products are each at their lowest found, and apart, from runs that aren't among those timed here. For a metal complex that any cycle doses, a whole silane, H2, O2, O3 and N2O, that is only among the forms in which it lands from the gas. Atoms count as bonded within 1.22 times the sum of their covalent radii plus 0.1 Å, and hollows of different stacking aren't told apart.", "search": "The learned potential PET-MAD began 36 scans and 80 guesses with the bonds half made, and refined the lowest. Another learned potential climbed from 32 copies of the lowest tops. DFT tried 1 of the lowest paths, and a lower one may exist. Moves between sites and conformers are taken to be faster than the step. One calculator jumped between all these structures, which is the likely cause of any warning on its trajectory's energy.", "known_errors": ["Against 15 barriers of small molecules on Ru, Rh, Ir and NiAl, derived from measurements (three are those of functionals that match molecular beams, one of them RPBE), the mean absolute error was 0.41 eV (46% of the mean size) in rev-vdW-DF2, 0.50 (55%) in r²SCAN+rVV10, 0.35 (39%) in optB88-vdW and 0.16 (18%) in RPBE. On average rev-vdW-DF2 put the 7 from the gas 0.56 eV (77%) too low, the 5 splittings on the surface 0.29 eV (31%) too low and the 3 recombinations 0.28 eV (22%) too high. In rev-vdW-DF2, 29 differences between them of over 0.2 eV (0.87 on average) were 58% off, and 86% had the right sign. So rev-vdW-DF2 missed our pass mark (0.2 eV and 25%, with differences under 50% off and 85% right in sign). RPBE met it. Trends between faces are barely tested. No measured case had a halogen, a precursor or a large ligand, or was on Mo or a silicide.", "In all 26 whole reactions that were checked against tabulated enthalpies (of metal halides, carbonyls and RuO₄), all four methods put the way from the gaseous precursor to the film too far uphill, by a mean 1.6 to 1.9 eV a molecule (47% to 57% of the mean size). Their spread doesn't show this error, and how it's shared among the steps is unknown.", "A random 162 steps were searched again on PET-MAD alone, about three times as hard and from another seed. In rev-vdW-DF2 its top was over 0.1 eV lower (about 14% of a typical barrier) in 24, and that much higher in 11. Only 10 of the lower ones were converged saddles that lead to the products, and those were at most 0.5 eV lower.", "As a test of the program alone, VASP made r²SCAN+rVV10 single points on the same structures for 1099 steps of smaller fragments without spin. Its barriers differed from our DFT code's by a mean 0.004 eV (0.6% of their mean size), and by at most 0.03."], "outcome": "On the lowest proposed path DFT couldn't converge this step's saddle, so the barrier is only an estimate, which may be too high or too low. The top is no stationary point: DFT relaxed it with its reacting coordinates held where PET-MAD's path was highest, and with springs on any other bond within the adsorbate that was about to part. Its distances from the slab were held too, as a first relaxation slid away from that point or was otherwise unsound. ", "reaction_energy_eV": {"rev-vdW-DF2": -1.01, "r²SCAN+rVV10": -1.24, "optB88-vdW": -0.79, "RPBE": -0.1, "range": "1.14 eV, 145% of their mean size (0.45 eV without RPBE)", "signs": "agree"}, "in_rev-vdW-DF2": {"apart": {"Mo((CH3)3CN)2Cl*": "Mo to 4 Mo; N to 1 Mo; N to 2 Mo; Cl to 2 Mo", "Al(CH3)3Cl*": "C to 1 Mo; Cl to 3 Mo", "Al(CH3)2Cl*": "Al to 3 Mo; Cl to 1 Mo", "Mo((CH3)3CN)2(CH3)Cl*": "Mo to 4 Mo; C to 2 Mo; H to 1 Mo; N to 3 Mo (×2); Cl to 2 Mo"}, "at_the_top": {"bonds_to_the_slab_Å": {"Mo1–Mo(s)": [2.46, 2.66, 2.69, 3.2], "C2–Mo(s)": [2.63], "H4–Mo(s)": [2.15], "N15–Mo(s)": [2.13, 2.2], "N29–Mo(s)": [2.03], "Cl30–Mo(s)": [2.6, 2.73], "H34–Mo(s)": [2.13], "C36–Mo(s)": [2.58], "Cl44–Mo(s)": [2.53, 2.59, 2.77]}, "own_bonds_Å": {"C2–C6": 1.52, "C6–C7": 1.53, "C6–C11": 1.53, "Mo1–N15": 2.04, "C6–N15": 1.49, "C16–C20": 1.54, "C20–C21": 1.54, "C20–C25": 1.53, "Mo1–N29": 1.92, "C20–N29": 1.47, "Mo1–Cl30": 2.56, "Al31–C32": 2.0, "Al31–C36": 1.98, "Al31–C40": 1.97, "Al31–Cl44": 2.52}, "bader_charge_e": -2.23, "bader_charges_e": {"Mo1": 0.97, "C2": -0.09, "C6": 0.34, "C7": 0.01, "C11": 0.01, "N15": -1.21, "C16": 0.02, "C20": 0.36, "C21": 0.03, "C25": 0.02, "N29": -1.14, "Cl30": -0.62, "Al31": 2.27, "C32": -0.72, "C36": -0.78, "C40": -0.69, "Cl44": -0.74}, "work_function_eV": {"clean": 4.84, "with_it": 3.86}, "d_band_centre_of_the_bonded_atoms_when_clean_eV": -0.2, "largest_move_of_a_slab_atom_Å": 0.31, "wavenumbers_cm-1": "47i 38 48 56 62 70 76 85 86 96 112 119 123 139 142 146 151 160 169 175 181 192 201 202 205 222 230 232 233 252 253 267 285 291 303 326 340 349 357 374 387 395 397 484 486 496 499 502 523 556 569 582 585 612 634 663 680 717 772 778 876 881 899 902 909 922 926 983 987 992 1001 1009 1101 1141 1154 1179 1180 1197 1198 1203 1207 1279 1296 1321 1334 1340 1360 1362 1381 1382 1391 1401 1403 1405 1408 1412 1415 1420 1427 1428 1436 1439 1448 1458 1478 2560 2615 2616 2694 2861 2862 2897 2909 2914 2916 2921 2927 2952 2958 2971 2974 2980 2984 2986 2987 2991 2997 2999 3002 3006 3008 3046"}}, "notes": ["Whatever has over nine atoms other than H is in a wider cell than the rest. Each energy is taken against its own cell's clean slab.", "Past the top further bonds part, to give Mo((CH3)3CN)2(CH3)Cl* + Al(CH3)2* + Cl*, so the path doesn't end at the equation's products, and any backward rate follows only from detailed balance."], "doubts": ["Some of these results are doubtful; see the notes after them."], "notes_on_the_results": {"doubts": ["Al(CH3)3Cl* has a pose 1.23 eV lower in rev-vdW-DF2 that counts as broken, though its Al–C distance is only 2.76 Å, so its energy depends on where a bond is taken to end.", "Mo((CH3)3CN)2(CH3)Cl* has a ligand that touches its Mo only by another atom than the usual N, which is 3.48 Å away.", "The minimum just before the top, with the reactants side by side, lies 0.21 eV below them apart, so the barrier from there is that much higher."]}, "run_times": ["a search for a fragment's poses with the learned potential PET-MAD (130 atoms): 1,431 s on 16 vCPUs (AMD EPYC).", "a search for a step's saddles with the learned potential PET-MAD (144 atoms): 4,758 s on 16 vCPUs (AMD EPYC).", "rev-vdW-DF2 search for a saddle and its ends in our DFT code, with the learned potential PET-MAD choosing the steps (144 atoms): 14,832 s on 16 vCPUs (AMD EPYC).", "rev-vdW-DF2 relaxation of a slab in our DFT code (100 atoms): 112 s on 16 vCPUs (AMD EPYC).", "rev-vdW-DF2 single point on a slab in our DFT code, with a search for lower electronic states, 2 runs (100 atoms): 64 to 610 s each on 16 vCPUs (AMD EPYC).", "r²SCAN+rVV10 single point on a slab in our DFT code, with a search for lower electronic states, 2 runs (100 to 144 atoms): 253 to 397 s each on 16 vCPUs (AMD EPYC).", "optB88-vdW single point on a slab in our DFT code, with a search for lower electronic states, 2 runs (100 to 144 atoms): 78 to 266 s each on 16 vCPUs (AMD EPYC, Intel Xeon).", "RPBE single point on a slab in our DFT code, with a search for lower electronic states, 2 runs (100 to 144 atoms): 63 to 111 s each on 16 vCPUs (AMD EPYC).", "searches for saddles and their ends with a learned potential, and not DFT (144 atoms): 27 s on one shared H100.", "rev-vdW-DF2 relaxation of a held top in our DFT code, with the learned potential PET-MAD choosing the steps (144 atoms): 225 s on 16 vCPUs (AMD EPYC).", "a run of our DFT code that needed more memory (144 atoms): 351 s on 16 vCPUs (AMD EPYC).", "rev-vdW-DF2 single point on a slab in our DFT code, with a search for lower electronic states (144 atoms): 395 s on 32 vCPUs (AMD EPYC).", "rev-vdW-DF2 force constants of an adsorbate by finite differences in our DFT code, 8 runs (144 atoms): 1,079 to 6,019 s each on 16 vCPUs (AMD EPYC, Intel Xeon)."]}